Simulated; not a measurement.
{"formula": "CsErP2O7", "space_group": "P2_1/c", "property": "orbital make-up of the electronic states", "method": {"name": "r²SCAN, with Löwdin's projections of the states", "program": "our DFT code", "known_error": "In our tests on 61 crystals, our DFT code and VASP agreed within 0.05 eV on a centre and 1 point on a share nine times in ten, but another choice of orbitals often changes a share by 10 to 60% of itself, and typically moves a centre by 0.1 eV, or by 0.3 for an early metal's d and 0.7 for a metal's p."}, "notes": ["Our DFT code projects the states on free atoms' orbitals, made orthogonal by Löwdin's method, and our own script averages over energy, so counts and shares are approximate.", "A shell's centre is the mean energy of the middle 80% of its filled states, over all its element's atoms, and its marks are the means around their 10% and 90% points. Its count includes its share of the bonds, so a formally empty shell has one too.", "What a shell has below the lowest energy that is counted, as in the 2s bands of N, O and F, is left out, so its count can be short.", "Energies are from the valence-band top, and states are counted down to −12 eV, or −17 for Cs 5p. A shell may have gaps between its marks, so its centre is a mean and needn't be a level. Weight in a distant band can pull a mark far out, and the centre too.", "The shares of the highest filled and the lowest empty state are means over any states that are degenerate with them. Those within 0.3 eV can differ, since a flatter band nearby can outweigh that state.", "The empty d shell of Cs isn't projected on, so the other atoms' shares take in part of that weight.", "The d shell of Er is wide enough to take in part of the neighbours' states, so its weight in the filled states can be too high.", "These states are calculated without spin–orbit coupling, which would split Cs 5p.", "The remaining notes are on the crystal's structure and ground state.", "Er is calculated as trivalent, with its 4f electrons held in the core, so their moment and levels are left out. Its PAW file is pslibrary's, regenerated with an added f projector that was set by agreement with VASP.", "The gap in r²SCAN is usually too narrow, but the 4f levels that are left out, above all Pr's and Tb's, can really lie inside a wide gap, and make the real one narrower still."], "caution": "Some of these results are doubtful; see the notes after them.", "structure": {"cell": {"a": 7.912, "b": 10.836, "c": 8.769, "beta": 104.43}, "sites": [["Cs", "4e", 0.1972, 0.19, 0.0528], ["Er", "4e", 0.2368, 0.5993, 0.2545], ["P", "4e", 0.1309, 0.5966, 0.8236], ["P", "4e", 0.4255, 0.6299, 0.6834], ["O", "4e", 0.0024, 0.503, 0.73], ["O", "4e", 0.0856, 0.7268, 0.761], ["O", "4e", 0.1512, 0.5869, 0.9985], ["O", "4e", 0.3185, 0.5606, 0.7941], ["O", "4e", 0.3255, 0.6052, 0.5151], ["O", "4e", 0.3956, 0.0701, 0.773], ["O", "4e", 0.4374, 0.7344, 0.2279]], "relaxed_in": "r²SCAN", "starting_structure": "a calculated one from the Materials Project"}, "values": {"filled_shells": {"Cs 5p": {"electrons_per_atom": 6.0, "centre_eV": -5.99, "lower_mark_eV": -6.2, "upper_mark_eV": -5.0}, "Er 5d": {"electrons_per_atom": 1.2, "centre_eV": -3.43, "lower_mark_eV": -6.4, "upper_mark_eV": -0.9}, "P 3p": {"electrons_per_atom": 1.1, "centre_eV": -4.96, "lower_mark_eV": -8.2, "upper_mark_eV": -2.3}, "O 2p": {"electrons_per_atom": 5.0, "centre_eV": -2.55, "lower_mark_eV": -6.1, "upper_mark_eV": -0.5}}, "shares_within_0.3_eV_of_the_valence_band_top_percent": {"O 2p": 98, "the rest": 1}, "shares_within_0.3_eV_of_the_conduction_band_bottom_percent": {"O 2p": 2, "Er 5d": 1, "the rest": 97}, "shares_of_the_highest_filled_state_percent": {"O 2p": 98, "the rest": 1}, "shares_of_the_lowest_empty_state_percent": {"O 2p": 1, "Er 5d": 1, "the rest": 98}}, "ground_state": {"method": "r²SCAN", "program": "our DFT code", "energy_above_hull_meV_per_atom": 0, "magnetic_order_without_4f_moments": "none"}, "notes_on_the_results": {"notes": ["The highest energy at which Cs 5p holds most of the states is −5.87 eV, with no empty range between that and the next filled states.", "The rest of the states lies in shells that aren't named, such as most elements' outer s, or in no orbital, as between the atoms. At the conduction-band bottom it is so large that the named shells are a poor description. Most metals' empty p shells aren't projected on, so their neighbours' counts and shares take in part of that weight."]}, "run_times": {"this_property": ["Our DFT code, r²SCAN single point with density of states (44 atoms, 36 k-points, 280-point k-mesh for the density of states): 2.6 min on 16 vCPUs (AMD EPYC)."]}}